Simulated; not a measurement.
{"formula": "Ba2CaCuV2F14", "space_group": "C2/c", "property": "band gap and magnetic moments under pressure", "method": {"name": "r²SCAN+U (U = 1 eV on V), from cells of slightly less and more volume with the shape and atoms relaxed, at 0 K", "program": "dft", "known_error": "In our tests of r²SCAN on nine mostly stiff crystals without moments, the gap's dE/d ln V was on average 1.0 eV from the measured one and its dE/dP 7 meV per GPa, though a soft crystal's error per GPa can be many times that, and those tests say nothing of a magnet's slopes."}, "notes": ["The remaining notes are on the crystal's structure and ground state.", "r²SCAN+U can choose the wrong magnetic order, or give one to a crystal that really has none."], "caution": "The crystal's structure or ground state is in some doubt; see the notes after the results.", "values": {"gap_slope_with_pressure_meV_per_GPa": 20.4, "gap_slope_with_log_volume_eV": -1.16, "least_direct_gap_slope_with_log_volume_eV": -1.16, "log_moment_slope_with_log_volume": 0.01, "hydrostatic_bulk_modulus_GPa": 57.0}, "structure": {"cell": {"a": 13.809, "b": 5.368, "c": 14.812, "beta": 91.93}, "sites": [["Ba", "8f", 0.1893, 0.4332, 0.1225], ["Ca", "4e", 0, 0.9202, 0.25], ["Cu", "4a", 0, 0, 0], ["V", "8f", 0.1208, 0.4769, 0.3761], ["F", "8f", 0.0085, 0.4263, 0.6553], ["F", "8f", 0.0522, 0.0668, 0.1167], ["F", "8f", 0.0839, 0.2876, 0.4852], ["F", "8f", 0.1218, 0.205, 0.292], ["F", "8f", 0.1379, 0.2377, 0.9547], ["F", "8f", 0.1597, 0.2976, 0.7761], ["F", "8f", 0.2473, 0.0905, 0.5941]], "relaxed_in": "r²SCAN+U (U = 1 eV on V)", "starting_structure": "a calculated one from the Materials Project"}, "ground_state": {"method": "r²SCAN+U", "program": "dft", "energy_above_hull_meV_per_atom": 0, "band_gap_eV": 1.07, "magnetic_order": "ferrimagnetic", "kind_of_order_is_decided_in_this_method": false}, "notes_on_the_results": {"notes": ["With 2% less and more volume (steps of 0.02 in ln V), and the shape and atoms relaxed, in the same magnetic order, the pressure changes by +1.23 and −1.05 GPa, which is a bulk modulus of 57.0 GPa. Each 1% of volume changes a by 0.40%, b by 0.27% and c by 0.33%, and the angles too.", "The r²SCAN+U gap changes by +25 meV when squeezed and by −21 meV when stretched, so dE/d ln V is −1.16 eV and dE/dP is 20.4 meV per GPa.", "The gap stays direct, so the least direct gap has nearly the same slope.", "The integral of the spin density's size, which is 0.26 μB per atom, changes by −0.02% when squeezed and by +0.02% when stretched, so d ln m/d ln V is 0.01. The net moment doesn't change.", "The remaining notes are on the crystal's structure and ground state.", "The magnetic order is undecided, since the lowest states are too close to rank with confidence.", "The crystal has moments on Cu, which has no U, and in our tests on such compounds the gap in r²SCAN+U was typically a third of HSE06's."]}, "run_times": {"this_property": ["r²SCAN+U relaxation in a fixed cell, 7 runs (40 atoms, 80 k-points, spin-polarised): from 97 s (2 steps) to 3.4 min (5 steps) on 16 vCPUs (AMD EPYC), summing to 18 min.", "r²SCAN+U single point with band energies, 3 runs (40 atoms, 80 k-points, bands at 36 k-points, spin-polarised): 75 s to 2.4 min each on 16 vCPUs, summing to 5.2 min.", "Together these used 6.2 vCPU-hours."]}}